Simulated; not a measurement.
{"formula": "SrHf0.75Sn0.25O3", "space_group": "I4/mcm", "property": "random alloy", "of": {"alloy": "SrHf1-xSnxO3", "x": 0.25}, "method": {"name": "r²SCAN on a special quasirandom cell of 120 atoms, at 0 K and without the entropy of mixing; the gap is HSE06's without spin–orbit coupling, self-consistent on one k-point, plus what a dense mesh adds in the end members, and with degenerate band edges averaged", "program": "The DFT code, and icet 4.0 for the arrangement", "known_error": "We have no test on such alloys, and in our tests on seven alloys with a gap and no moments, whose interaction parameters were between 0 and 0.25 eV, those lay 0.03 eV from measured or fitted values on average, usually above."}, "notes": ["In our tests two codes' mixing energies differed by up to 1.3 meV per atom, which here would be 0.03 eV in the interaction parameter.", "The distances are means over each shared site's 6 nearest atoms in the structure that is given, and leave out any bond that the cell has formed since."], "caution": "Some of these results are doubtful; see the notes after them.", "values": {"band_gap_eV": null, "end_members_gaps_in_this_structure_eV": {"SrHfO3": 5.72, "SrSnO3": 3.49}, "mixing_energy_meV_per_atom": -8.8, "interaction_parameter_eV_per_shared_site": -0.234, "formation_energy_eV_per_atom": -3.361, "density_g_per_cm3": 7.32, "volume_Å3_per_atom": 13.58, "volume_above_vegards_law_percent": 0.1, "mean_lengths_of_the_given_structures_bonds_Å": {"Hf–O": 2.08, "Sn–O": 2.06}}, "structure": {"cell": {"a": 5.763, "c": 8.178}, "sites": [["Sr", "4b", 0, 0.5, 0.25], [{"Hf": 0.75, "Sn": 0.25}, "4c", 0, 0, 0], ["O", "4a", 0, 0, 0.25], ["O", "8h", 0.2118, 0.7118, 0]], "relaxed_in": "r²SCAN", "starting_structure": "one between the relaxed SrHfO3 and SrSnO3, both begun in the structure of SrHfO3, which is a calculated one from the Materials Project"}, "ground_state": {"method": "r²SCAN", "program": "dft", "energy_above_hull_meV_per_atom": 4}, "notes_on_the_results": {"notes": ["The cell didn't keep the structure that is given, since the atoms of one kind of site moved 0.32 Å together, so its values are those of a distorted form.", "Its gap in HSE06 has no value. Taken as they stand, this cell's levels give 5.84 eV, but that is 0.7 eV above the line between the end members' gaps, which may come from a distortion that they weren't free to make, or from so small a cell's lack of the clusters that would narrow it.", "By a learned potential, SrHfO3 would distort in this structure and gain 4 meV per atom. Its energy and volume leave that out, while the alloy's cell was free to distort, so the mixing energy may be too low, and the departure from Vegard's law may be the distortion's.", "By a learned potential, SrSnO3 would distort in this structure and gain 4 meV per atom. Its energy and volume leave that out, while the alloy's cell was free to distort, so the mixing energy may be too low, and the departure from Vegard's law may be the distortion's.", "Among measured and predicted phases the hull is of SrHfO3 (Pnma) and Sr2HfSnO6 (P2_1/c), and lies 13 meV per atom below the end members in this structure, from which the mixing energy is taken.", "The structure is the supercell's average, in SrHfO3's symmetry, and the atoms lie up to 0.36 Å from its sites. A learned potential took the relaxation's first steps, and DFT finished it.", "The formation energy is relative to fcc Sr (ferromagnetic in r²SCAN, unlike the real metal; the moments lower that metal by about 8 meV per Sr atom), hcp Hf, grey Sn and O₂ molecules.", "Another structure of this formula, one built by analogy with a form of Sr₄Hf₃TiO₁₂, in space group P-1, lies 4 meV per atom below the crystal, which counts as a tie, and has nearly the same volume."]}, "run_times": {"this_property": ["r²SCAN single point, 3 runs (10 atoms): from 6 s (75 k-points) to 22 s (75 k-points, spin-polarised) on 4 vCPUs, summing to 44 s.", "r²SCAN relaxation (10 atoms, 75 k-points, 5 steps): 9 s on 4 vCPUs (Intel Xeon Platinum 8488C).", "r²SCAN single point with band energies, 2 runs (10 atoms, 75 k-points): 4 s (bands at 17 k-points) and 6 s (bands at 60 k-points) on 4 vCPUs (AMD EPYC 9R45).", "r²SCAN+SOC single point with band energies, 2 runs (10 atoms, 75 k-points): 19 s (bands at 10 k-points) and 26 s (with a search for the band edges over many further k-points) on 4 vCPUs (Intel Xeon).", "The learned potential PET-MAD, first guess at the structure, which DFT may not use (10 atoms): 11 s on 4 vCPUs (AMD EPYC).", "r²SCAN single point, 5 runs (10 atoms): from 7 s (75 k-points, spin-polarised) to 11 s (7×7×7 k-mesh) on 4 vCPUs (AMD EPYC), summing to 41 s.", "r²SCAN relaxation, 2 runs (10 atoms, 75 k-points, 5 steps): 8 s each on 4 vCPUs (AMD EPYC).", "r²SCAN relaxation (120 atoms, 2×2×2 k-mesh, 6 steps): 2.1 min on 16 vCPUs (AMD EPYC).", "r²SCAN single point with band energies, 4 runs (10 atoms): from 6 s (12 k-points, bands at 4 k-points) to 10 s (75 k-points, bands at 64 k-points) on 4 vCPUs (AMD EPYC), summing to 30 s.", "r²SCAN single point with band energies (120 atoms, 1 k-point, bands at 11 k-points): 63 s on 16 vCPUs (AMD EPYC).", "The learned potential PET-MAD, relaxations of the shaken end members, with the choice of their supercell (120 atoms): 5.8 min on 4 vCPUs (AMD EPYC).", "HSE06 single point with band energies, 4 runs (10 atoms, bands at 4 k-points): from 12 s to 16 s (both of those: 75 k-points) on 16 vCPUs (AMD EPYC), summing to 56 s.", "icet and the learned potential PET-MAD, search for a special quasirandom structure, and its relaxation to start DFT from (120 atoms): 2.7 min on 4 vCPUs (AMD EPYC).", "r²SCAN+SOC single point with band energies, 2 runs (10 atoms, 12 k-points, bands at 4 k-points): 13 to 15 s each on 4 vCPUs (AMD EPYC).", "r²SCAN+SOC single point with band energies (120 atoms, 1 k-point, bands at 2 k-points): 1.8 min on 16 vCPUs (AMD EPYC).", "HSE06 single point with unfolded bands (120 atoms, 1 k-point, bands at 4 k-points): 91 min on 16 vCPUs (AMD EPYC).", "Together these used 27 vCPU-hours.", "Of these, the runs added for a random alloy's supercell (methods run: r²SCAN, a learned potential, HSE06, r²SCAN+SOC) used 27 vCPU-hours.", "A calculation may also rest on runs that weren't added for it.", "Its runs, timed or not, include those on its pure end members."]}}